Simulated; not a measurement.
{"series": "A free film of hexagonal (P-3m1) La2O3 with (0001) faces, 4 layers of cations thick, in a 2×2 cell, at its crystal's own lattice, with n × (H2O taken up) on each face of the cell", "what_changes": "the number n", "about": "These values are gathered from the members' own records, and the series may have further members that aren't given here. A pair of members is compared in the methods that have both. The methods disagree on it if two put it in opposite orders, each by more than any stated margin, and it's otherwise too close to tell if one is within that margin. Signs are counted likewise. A percentage is null where the mean size is within the margin. Agreement between methods doesn't show that they're right.", "quantities": [{"quantity": "the film's energy over the compound's usual crystal, against free H2O at 0 K, in meV per cation", "methods_and_checks": ["Single points, in VASP unless another code is named, on r²SCAN+rVV10 structures that the learned potential PET-MAD searched, at 0 K with static nuclei. One-shot HSE06 is HSE06's energy and levels on r²SCAN+rVV10's orbitals, without self-consistency. r²SCAN+rVV10's adsorption energies of water, with no vibrations, against 10 heats measured on oxides' powders: 39% off on average (our mark is 25%), and 10 are too large in size; the changes between them are 59% off (mark 50%), and 26 of 33 go the right way. This missed our marks. r²SCAN+rVV10's adsorption energies of water and ammonia, with no vibrations, against 6 from thermal desorption off single faces of TiO2 and MgO: 24% off on average (our mark is 25%), and 5 are too large in size; the changes between them are 40% off (mark 50%), and 6 of 6 go the right way. This met our marks. r²SCAN+rVV10's surface energies with water, against 7 measured on powders: 62% off on average (our mark is 25%), and 0 are too large in size; the changes between them are 92% off (mark 50%), and 13 of 17 go the right way. This missed our marks. A search with twice the effort, from another seed, found a lower form, by over 0.02 J/m², in 3 of 34 films with an ending or moved ions that keep their phase. The largest gain was 0.09 J/m², or 8% of their mean surface energy. The records give the forms so found, but a film with no such start may have missed as much."], "members": [{"member": "n = 1", "note": "A film that we count as having left this phase is 0.02 J/m² lower in r²SCAN+rVV10.", "r²SCAN+rVV10": 283.0, "r²SCAN": 220.1, "PBEsol": 223.2, "LDA": 253.8, "one-shot HSE06": 197.4, "HSE06": 198.0}, {"member": "n = 3", "note": "It has left its phase, as it was cut. DFT relaxed no start in that phase.", "r²SCAN+rVV10": -182.8, "r²SCAN": -209.0, "PBEsol": -172.2, "LDA": -245.6, "one-shot HSE06": -181.1}, {"member": "n = 5", "note": "It has left its phase, as it was cut. DFT relaxed no start in that phase.", "r²SCAN+rVV10": -443.3, "r²SCAN": -438.1, "PBEsol": -414.0, "LDA": -584.4, "one-shot HSE06": -382.5}, {"member": "n = 7", "note": "It has left its phase, as it was cut. DFT relaxed no start in that phase.", "r²SCAN+rVV10": -653.7, "r²SCAN": -641.5, "PBEsol": -580.2, "LDA": -810.3, "one-shot HSE06": -563.1}], "agreement": {"margin": 3.0, "all methods": {"on_each_member's_sign": {"agree": 4, "disagree": 0}, "on_each_pair's_order": {"agree": 6, "disagree": 0}}, "r²SCAN against r²SCAN+rVV10": {"on_each_member's_sign": {"agree": 4, "disagree": 0}, "on_each_pair's_order": {"agree": 6, "disagree": 0}, "mean_difference": -17.9, "mean_absolute_difference_as_percent_of_the_mean_size": 6.8, "mean_absolute_difference_in_changes_between_members_as_percent_of_their_mean_size": 8.4}, "PBEsol against r²SCAN+rVV10": {"on_each_member's_sign": {"agree": 4, "disagree": 0}, "on_each_pair's_order": {"agree": 6, "disagree": 0}, "mean_difference": 13.4, "mean_absolute_difference_as_percent_of_the_mean_size": 11.1, "mean_absolute_difference_in_changes_between_members_as_percent_of_their_mean_size": 13.6}, "LDA against r²SCAN+rVV10": {"on_each_member's_sign": {"agree": 4, "disagree": 0}, "on_each_pair's_order": {"agree": 6, "disagree": 0}, "mean_difference": -97.4, "mean_absolute_difference_as_percent_of_the_mean_size": 24.9, "mean_absolute_difference_in_changes_between_members_as_percent_of_their_mean_size": 15.0}, "one-shot HSE06 against r²SCAN+rVV10": {"on_each_member's_sign": {"agree": 4, "disagree": 0}, "on_each_pair's_order": {"agree": 6, "disagree": 0}, "mean_difference": 16.9, "mean_absolute_difference_as_percent_of_the_mean_size": 15.3, "mean_absolute_difference_in_changes_between_members_as_percent_of_their_mean_size": 19.1}}}, {"quantity": "the film's gap, in eV", "methods_and_checks": ["Single points, in VASP unless another code is named, on r²SCAN+rVV10 structures that the learned potential PET-MAD searched, at 0 K with static nuclei. One-shot HSE06 is HSE06's energy and levels on r²SCAN+rVV10's orbitals, without self-consistency. The crystals' ionisation energies in HSE06, one-shot or self-consistent, against 9 from photoemission on oxides and GaN: 7% off on average (our mark is 10%), and 3 are too large in size; the changes between them are 71% off (mark 50%), and 24 of 27 go the right way. This missed our marks. A search with twice the effort, from another seed, found a lower form, by over 0.02 J/m², in 3 of 34 films with an ending or moved ions that keep their phase. The largest gain was 0.09 J/m², or 8% of their mean surface energy. The records give the forms so found, but a film with no such start may have missed as much. With hydrogen on the faces, the levels depend on which of several nearly tied arrangements is lowest. In 33 of our first 94 watered films with several forms, those within 0.1 eV of each other differed by over 0.5 eV in the vacuum's step, and by up to 1.9 eV, or 30% of an ionisation energy. One-shot gaps are wider than self-consistent ones by 10% in TiO2, 32% in CeO2, and within 5% of them in our other compounds that had both."], "members": [{"member": "n = 1", "note": "A film that we count as having left this phase is 0.02 J/m² lower in r²SCAN+rVV10.", "r²SCAN+rVV10": 3.86, "one-shot HSE06": 4.72, "HSE06": 4.59}, {"member": "n = 3", "note": "It has left its phase, as it was cut. DFT relaxed no start in that phase.", "r²SCAN+rVV10": 3.66, "one-shot HSE06": 4.35}, {"member": "n = 5", "note": "It has left its phase, as it was cut. DFT relaxed no start in that phase.", "r²SCAN+rVV10": 4.27, "one-shot HSE06": 5.09}, {"member": "n = 7", "note": "It has left its phase, as it was cut. DFT relaxed no start in that phase.", "r²SCAN+rVV10": 4.15, "one-shot HSE06": 4.84}], "agreement": {"margin": 0.05, "all methods": {"on_each_member's_sign": {"agree": 4, "disagree": 0}, "on_each_pair's_order": {"agree": 6, "disagree": 0}}, "one-shot HSE06 against r²SCAN+rVV10": {"on_each_member's_sign": {"agree": 4, "disagree": 0}, "on_each_pair's_order": {"agree": 6, "disagree": 0}, "mean_difference": 0.765, "mean_absolute_difference_as_percent_of_the_mean_size": 19.2, "mean_absolute_difference_in_changes_between_members_as_percent_of_their_mean_size": 30.2}}}, {"quantity": "the energy of the change from the bare film, against free H2O at 0 K, in eV for each (H2O taken up)", "methods_and_checks": ["Single points, in VASP unless another code is named, on r²SCAN+rVV10 structures that the learned potential PET-MAD searched, at 0 K with static nuclei. One-shot HSE06 is HSE06's energy and levels on r²SCAN+rVV10's orbitals, without self-consistency. r²SCAN+rVV10's adsorption energies of water, with no vibrations, against 10 heats measured on oxides' powders: 39% off on average (our mark is 25%), and 10 are too large in size; the changes between them are 59% off (mark 50%), and 26 of 33 go the right way. This missed our marks. r²SCAN+rVV10's adsorption energies of water and ammonia, with no vibrations, against 6 from thermal desorption off single faces of TiO2 and MgO: 24% off on average (our mark is 25%), and 5 are too large in size; the changes between them are 40% off (mark 50%), and 6 of 6 go the right way. This met our marks. r²SCAN+rVV10's surface energies with water, against 7 measured on powders: 62% off on average (our mark is 25%), and 0 are too large in size; the changes between them are 92% off (mark 50%), and 13 of 17 go the right way. This missed our marks. A search with twice the effort, from another seed, found a lower form, by over 0.02 J/m², in 3 of 34 films with an ending or moved ions that keep their phase. The largest gain was 0.09 J/m², or 8% of their mean surface energy. The records give the forms so found, but a film with no such start may have missed as much."], "members": [{"member": "n = 1", "note": "A film that we count as having left this phase is 0.02 J/m² lower in r²SCAN+rVV10.", "r²SCAN+rVV10": -0.982, "r²SCAN": -0.878, "PBEsol": -0.863, "LDA": -1.193, "one-shot HSE06": -0.83, "HSE06": -0.833}, {"member": "n = 3", "note": "It has left its phase, as it was cut. DFT relaxed no start in that phase.", "r²SCAN+rVV10": -1.57, "r²SCAN": -1.437, "PBEsol": -1.342, "LDA": -1.729, "one-shot HSE06": -1.286}, {"member": "n = 5", "note": "It has left its phase, as it was cut. DFT relaxed no start in that phase.", "r²SCAN+rVV10": -1.359, "r²SCAN": -1.229, "PBEsol": -1.192, "LDA": -1.58, "one-shot HSE06": -1.094}, {"member": "n = 7", "note": "It has left its phase, as it was cut. DFT relaxed no start in that phase.", "r²SCAN+rVV10": -1.211, "r²SCAN": -1.11, "PBEsol": -1.041, "LDA": -1.386, "one-shot HSE06": -0.988}], "agreement": {"margin": 0.03, "all methods": {"on_each_member's_sign": {"agree": 4, "disagree": 0}, "on_each_pair's_order": {"agree": 6, "disagree": 0}}, "r²SCAN against r²SCAN+rVV10": {"on_each_member's_sign": {"agree": 4, "disagree": 0}, "on_each_pair's_order": {"agree": 6, "disagree": 0}, "mean_difference": 0.117, "mean_absolute_difference_as_percent_of_the_mean_size": 9.1, "mean_absolute_difference_in_changes_between_members_as_percent_of_their_mean_size": 6.4}, "PBEsol against r²SCAN+rVV10": {"on_each_member's_sign": {"agree": 4, "disagree": 0}, "on_each_pair's_order": {"agree": 6, "disagree": 0}, "mean_difference": 0.171, "mean_absolute_difference_as_percent_of_the_mean_size": 13.4, "mean_absolute_difference_in_changes_between_members_as_percent_of_their_mean_size": 17.3}, "LDA against r²SCAN+rVV10": {"on_each_member's_sign": {"agree": 4, "disagree": 0}, "on_each_pair's_order": {"agree": 6, "disagree": 0}, "mean_difference": -0.192, "mean_absolute_difference_as_percent_of_the_mean_size": 15.0, "mean_absolute_difference_in_changes_between_members_as_percent_of_their_mean_size": 11.6}, "one-shot HSE06 against r²SCAN+rVV10": {"on_each_member's_sign": {"agree": 4, "disagree": 0}, "on_each_pair's_order": {"agree": 6, "disagree": 0}, "mean_difference": 0.231, "mean_absolute_difference_as_percent_of_the_mean_size": 18.0, "mean_absolute_difference_in_changes_between_members_as_percent_of_their_mean_size": 22.9}}}]}